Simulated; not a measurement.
{"formula": "Cs3AgCd2F9", "space_group": "P-3m1", "property": "orbital make-up of the electronic states", "method": {"name": "r²SCAN, with Löwdin's projections of the states", "program": "our DFT code", "known_error": "In our tests on 61 crystals, our DFT code and VASP agreed within 0.05 eV on a centre and 1 point on a share nine times in ten, but another choice of orbitals often changes a share by 10 to 60% of itself, and typically moves a centre by 0.1 eV, or by 0.3 for an early metal's d and 0.7 for a metal's p."}, "notes": ["Our DFT code projects the states on free atoms' orbitals, made orthogonal by Löwdin's method, and our own script averages over energy, so counts and shares are approximate.", "A shell's centre is the mean energy of the middle 80% of its filled states, over all its element's atoms, and its marks are the means around their 10% and 90% points. Its count includes its share of the bonds, so a formally empty shell has one too.", "What a shell has below the lowest energy that is counted, as in the 2s bands of N, O and F, is left out, so its count can be short.", "In our tests against measurement (in arXiv:1505.05245 and arXiv:2007.11150), r²SCAN put the d states of Zn and Cd 1.6 to 3.2 eV too high.", "Energies are from the Fermi level, and states are counted down to −12 eV, or −17 for Cs 5p and Cd 4d. A shell may have gaps between its marks, so its centre is a mean and needn't be a level. Weight in a distant band can pull a mark far out, and the centre too.", "Densities of states are of both spins, and are converged to about 5%, except beside narrow peaks and in dips. Those at the Fermi level are averaged over about 0.1 eV, so beside a steep edge they take in its tail.", "The empty d shell of Cs isn't projected on, though those of Ca, Sr and Ba are. So the other atoms' figures take in part of that weight, and can read up to about a fifth higher than they would beside one of those three.", "The rest of the states lies in shells that aren't named, such as most elements' outer s, or in no orbital, as between the atoms. Most metals' empty p shells aren't projected on, so their neighbours' counts and shares take in part of that weight.", "These states are calculated without spin–orbit coupling, which would split Cs 5p.", "The remaining notes are on the crystal's structure and ground state.", "Without a U, r²SCAN can turn an insulating oxide or halide with moments into a metal.", "r²SCAN can give a metal moments that are too large, or that the real one lacks, and can choose the wrong order."], "caution": "The crystal's structure or ground state is in some doubt; see the notes after the results.", "values": {"filled_shells": {"Cs 5p": {"electrons_per_atom": 6.0, "centre_eV": -6.25, "lower_mark_eV": -6.8, "upper_mark_eV": -4.9}, "Ag 4d": {"electrons_per_atom": 9.4, "centre_eV": -2.65, "lower_mark_eV": -4.6, "upper_mark_eV": -0.8}, "Cd 4d": {"electrons_per_atom": 9.9, "centre_eV": -6.5, "lower_mark_eV": -7.2, "upper_mark_eV": -4.1}, "F 2p": {"electrons_per_atom": 5.8, "centre_eV": -3.01, "lower_mark_eV": -5.4, "upper_mark_eV": -2.0}}, "states_at_the_fermi_level_per_eV_per_atom": 0.19, "mean_states_per_eV_per_atom_in_ranges_from_the_fermi_level": {"−1.5 to 0 eV": 0.13, "−0.3 to 0 eV": 0.16, "0 to 0.3 eV": 0.22, "0 to 1.5 eV": 0.044}, "shares_at_the_fermi_level_percent": {"Ag 4d": 55, "F 2p": 40, "Cd 4d": 3, "the rest": 2}, "states_at_the_fermi_level_per_eV_per_atom_of_its_element": {"Ag 4d": 1.59, "Cd 4d": 0.038, "F 2p": 0.13}}, "structure": {"cell": {"a": 6.313, "c": 7.738}, "sites": [["Cs", "1a", 0, 0, 0], ["Cs", "2d", "1/3", "2/3", 0.3366], ["Ag", "1b", 0, 0, 0.5], ["Cd", "2d", "1/3", "2/3", 0.8338], ["F", "3e", 0.5, 0, 0], ["F", "6i", 0.1675, 0.8325, 0.667]], "relaxed_in": "r²SCAN", "starting_structure": "a calculated one from the Alexandria database"}, "ground_state": {"method": "r²SCAN", "program": "our DFT code", "energy_above_hull_meV_per_atom": 29, "magnetic_order": "ferromagnetic", "kind_of_order_is_decided_in_this_method": false}, "notes_on_the_results": {"notes": ["Within 1.5 eV of the Fermi level the density of states, per eV and atom and averaged over about 0.1 eV, is highest (0.31) at +0.10 eV. It stays above half of that from −0.08 to +0.23 eV. Within 1.5 eV of the Fermi level it is lowest (0.000) at the upper end of that range.", "The remaining notes are on the crystal's structure and ground state.", "The magnetic order is undecided, since the lowest states are too close to rank with confidence.", "The Ag ions lie on a symmetry axis and, by a rough count from the net moment, may have their d level partly filled. Uniform strains that split it led to no clearly lower state, but no run started from a Jahn–Teller distortion that alternates from ion to ion. So r²SCAN could have missed a gap that needs such a distortion, or an order of the orbitals or charges.", "The ground state's Fermi level lies about 0.2 eV below a gap of about 3.1 eV, with 1 hole between them for every 15 atoms."]}, "run_times": {"this_property": ["Our DFT code, r²SCAN single point with density of states (15 atoms, 245 k-points, 1,296-point k-mesh for the density of states, spin-polarised): 81 s on 16 vCPUs (Intel Xeon)."]}}